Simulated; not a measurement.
{"material": "amorphous La₅₅Si₂₃Al₂₂ oxynitride with 39% N", "family": "amorphous high-κ oxides", "design": {"base": "La", "second": "Al", "second_percent": 22, "third": "Si", "third_percent": 23, "fourth": null, "fourth_percent": 0, "nitrogen": 39}, "nominal_atomic_percent": {"Al": 9.36, "La": 23.39, "N": 22.41, "O": 35.06, "Si": 9.78}, "method": "One cell of this glass, which learned potentials quenched from the melt and DFT then relaxed. One cell's values scatter about the glass's. Springs kept the hot anions from pairing. So fast a quench leaves more disorder than a real glass has, and the composition may really crystallise or unmix. VASP then calculated the cells in r²SCAN+rVV10 at one k-point, without spin. A cell counts as relaxed if no force is over 0.15 eV/Å. A learned potential proposes how the ions follow a strain or a field, and directions in which it slides are pinned. That can leave one cell's modulus a fifth too high. The moduli are Voigt's averages, an upper bound. Neighbours are counted within 1.32 times the cation's usual distance to its three nearest anions, and their means are over the cations. The mean bond length averages each kind of bond's median. The formation energy is from the elements' crystals and molecules, whose runs had their own cutoff and k-meshes, with no correction. The electrons' responses are plain r²SCAN's. The spectrum is of independent electrons on a finer mesh, with the empty bands raised by HSE06's shift. Tauc's line is fitted where α is 30,000 to 200,000 per cm, and no gap is given where it ends well below the cells' lowest transitions. The index is at 633 nm, from ε∞ in a finite field, with that spectrum's dispersion.", "check_against_measurements": {"summary": "Against measurements on dense films and bulk glasses of oxides and oxynitrides, this method's mean error, and its root-mean-square error in a change, were: density 1% low and 5% (45 cases); Young's modulus 18% low and 21% (29 cases); index 1% high and 3% (34 cases); dielectric constant κ 3% low and 37% (76 cases); Tauc gap 13% low and 23% (31 cases, and 1 with no value). Over amorphous materials of all sorts, they were 1% high and 2% for 50 bond lengths, and 1% high and 13% for 53 coordination numbers. No formation energy or thermal conductivity was compared.", "properties": {"density": {"bar": "met", "least_change_taken_as_resolved": "12%"}, "Young's modulus": {"bar": "missed, with an error in a change of 21% (23% among films), against a bar of 11% and 64% for predicting no change", "least_change_taken_as_resolved": "26%"}, "refractive index": {"bar": "missed, with an error in a change of 4.1% among films, against a bar of 3.5% and 19% for predicting no change", "least_change_taken_as_resolved": "7%"}, "dielectric constant κ": {"bar": "missed, with an error in a change of 37% (45% among films), against a bar of 15% and 90% for predicting no change", "least_change_taken_as_resolved": "57%"}, "Tauc gap": {"bar": "missed, with an error in a change of 23%, against a bar of 9% and 39% for predicting no change", "least_change_taken_as_resolved": "26%"}, "mean bond length": {"bar": "missed, with an error in a change of 2.7% among films, against a bar of 2% and 22% for predicting no change", "least_change_taken_as_resolved": "4%"}, "mean coordination number": {"bar": "missed, with an error in a change of 13% (15% among films), against a bar of 10% and 69% for predicting no change", "least_change_taken_as_resolved": "17%"}}}, "known_limit": "In the comparison with measurements, five of nine films with much La or Zr had a calculated κ of 1.6 to 1.8 times the measured one, though two of LaLuO₃ had a third too little. So a rise in κ that comes from adding either may not be real.", "atoms_in_the_cell": {"Al": 9, "La": 23, "N": 22, "O": 35, "Si": 10}, "density_g_per_cm3": 5.136, "youngs_modulus_gpa": 105.207, "mean_coordination": 5.476, "mean_bond_length_angstrom": 2.288, "formation_energy_ev_per_atom": -2.664, "bulk_modulus_gpa": 88.161, "shear_modulus_gpa": 40.43, "failures": [], "structure_from_the_learned_potential": {"cubic_cell_side_angstrom": 11.419, "positions_angstrom": {"Al": [[8.142, 6.888, 7.259], [6.181, 9.13, 6.452], [8.772, 1.933, 5.695], [3.115, 7.66, 9.928], [0.725, 4.101, 9.387], [10.604, 5.454, 2.749], [9.688, 3.679, 8.772], [11.111, 1.075, 4.921], [1.615, 10.455, 2.724]], "La": [[5.079, 6.294, 5.208], [0.354, 9.679, 10.803], [11.302, 0.566, 8.027], [5.091, 3.379, 3.227], [1.578, 6.431, 4.45], [3.847, 7.774, 2.132], [3.507, 10.577, 8.856], [7.693, 2.801, 11.271], [8.054, 9.959, 8.959], [2.913, 2.145, 6.841], [5.914, 6.405, 9.232], [5.28, 0.19, 5.053], [2.309, 9.655, 5.548], [9.18, 6.727, 11.017], [0.776, 1.725, 11.359], [9.925, 11.189, 2.058], [6.504, 3.304, 7.188], [7.527, 8.365, 2.968], [3.885, 3.988, 11.142], [4.223, 0.205, 1.262], [11.412, 7.455, 8.038], [1.89, 2.81, 3.39], [10.912, 4.094, 6.034]], "N": [[8.38, 1.813, 2.111], [9.943, 2.459, 4.341], [0.76, 2.149, 5.949], [7.081, 2.027, 4.875], [1.361, 4.601, 11.029], [7.897, 10.976, 3.767], [5.629, 9.154, 1.48], [3.47, 2.538, 1.539], [0.197, 6.405, 1.546], [5.665, 6.135, 3.002], [0.35, 8.25, 5.774], [8.934, 3.045, 7.185], [4.584, 8.767, 10.183], [7.348, 10.511, 6.579], [10.316, 7.129, 3.588], [3.619, 6.201, 8.957], [11.062, 2.584, 9.421], [10.058, 8.871, 1.276], [9.751, 0.276, 5.916], [3.843, 1.957, 4.758], [5.399, 6.613, 0.224], [5.802, 3.203, 9.647]], "O": [[8.654, 4.449, 10.012], [9.019, 7.251, 8.739], [10.95, 4.994, 8.354], [9.49, 6.815, 6.133], [10.434, 0.146, 11.349], [10.354, 9.83, 8.862], [3.247, 10.429, 3.36], [4.307, 0.981, 10.39], [5.867, 1.034, 2.713], [5.097, 1.19, 7.887], [1.94, 8.682, 9.063], [11.09, 2.149, 1.985], [4.516, 9.721, 6.619], [7.825, 6.438, 1.454], [1.861, 5.831, 6.76], [0.537, 11.385, 3.784], [6.941, 0.734, 9.895], [3.446, 7.73, 4.493], [9.479, 4.275, 2.163], [1.718, 11.052, 1.109], [6.186, 4.201, 1.09], [0.267, 4.599, 3.839], [9.212, 9.135, 4.938], [2.258, 3.89, 8.481], [7.246, 8.36, 10.634], [6.989, 5.579, 7.05], [1.066, 8.737, 2.724], [4.227, 4.516, 6.888], [3.173, 4.788, 3.858], [2.096, 11.283, 7.084], [0.053, 7.043, 10.429], [6.81, 8.068, 7.699], [1.445, 0.094, 9.753], [6.357, 8.222, 4.962], [2.379, 7.185, 0.106]], "Si": [[11.076, 7.933, 2.215], [8.54, 10.612, 5.374], [5.555, 1.523, 9.459], [10.262, 7.896, 5.124], [1.028, 6.184, 0.065], [9.713, 2.747, 2.695], [6.305, 5.825, 1.457], [3.008, 5.203, 7.763], [7.401, 1.158, 3.355], [5.751, 8.386, 11.383]]}}, "structure_relaxed_by_dft": {"cubic_cell_side_angstrom": 11.403, "positions_angstrom": {"Al": [[8.106, 6.888, 7.247], [6.148, 9.087, 6.489], [8.764, 1.892, 5.678], [3.18, 7.683, 9.97], [0.713, 4.11, 9.359], [10.597, 5.429, 2.717], [9.656, 3.684, 8.76], [11.103, 1.068, 4.93], [1.63, 10.456, 2.708]], "La": [[5.074, 6.275, 5.207], [0.41, 9.661, 10.796], [11.257, 0.593, 8.024], [5.075, 3.356, 3.202], [1.594, 6.368, 4.468], [3.847, 7.859, 2.146], [3.48, 10.611, 8.84], [7.699, 2.803, 11.275], [8.055, 9.924, 8.946], [2.904, 2.176, 6.831], [6.019, 6.108, 9.268], [5.249, 0.113, 4.974], [2.287, 9.636, 5.543], [9.182, 6.8, 11.022], [0.804, 1.743, 11.346], [9.91, 11.141, 2.038], [6.473, 3.253, 7.053], [7.522, 8.336, 2.971], [3.843, 3.954, 11.11], [4.266, 0.142, 1.171], [11.397, 7.468, 8.021], [1.865, 2.753, 3.395], [10.833, 4.103, 6.001]], "N": [[8.384, 1.789, 2.092], [9.93, 2.427, 4.328], [0.738, 2.187, 5.967], [7.076, 2.015, 4.832], [1.356, 4.577, 11.012], [7.856, 10.947, 3.774], [5.7, 9.17, 1.533], [3.452, 2.538, 1.549], [0.19, 6.394, 1.522], [5.62, 6.134, 2.979], [0.36, 8.22, 5.747], [8.924, 2.99, 7.182], [4.449, 8.98, 10.396], [7.362, 10.435, 6.59], [10.316, 7.093, 3.576], [3.722, 6.208, 9.01], [11.036, 2.595, 9.419], [10.018, 8.83, 1.257], [9.743, 0.253, 5.905], [3.845, 1.887, 4.784], [5.372, 6.657, 0.203], [5.802, 3.299, 9.559]], "O": [[8.639, 4.464, 10.011], [8.981, 7.256, 8.727], [10.921, 4.987, 8.32], [9.453, 6.841, 6.12], [10.43, 0.137, 11.346], [10.365, 9.788, 8.868], [3.276, 10.361, 3.309], [4.228, 1.147, 10.36], [5.867, 1.028, 2.644], [5.084, 1.197, 7.877], [1.971, 8.641, 9.045], [11.088, 2.139, 1.974], [4.489, 9.706, 6.633], [7.8, 6.408, 1.423], [1.925, 5.899, 6.815], [0.577, 11.4, 3.778], [6.869, 0.789, 9.946], [3.425, 7.709, 4.493], [9.457, 4.254, 2.157], [1.74, 11.045, 1.094], [6.145, 4.216, 1.048], [0.271, 4.556, 3.799], [9.231, 9.133, 4.861], [2.276, 3.921, 8.494], [7.207, 8.395, 10.604], [7.028, 5.517, 7.009], [1.043, 8.755, 2.685], [4.263, 4.535, 6.917], [3.166, 4.703, 3.957], [2.039, 11.273, 7.065], [0.075, 7.017, 10.389], [6.716, 7.979, 7.72], [1.439, 0.111, 9.733], [6.337, 8.214, 4.977], [2.385, 7.157, 0.126]], "Si": [[11.057, 7.908, 2.203], [8.534, 10.576, 5.364], [5.522, 1.615, 9.435], [10.254, 7.877, 5.095], [1.036, 6.165, 0.058], [9.706, 2.726, 2.686], [6.257, 5.841, 1.433], [3.058, 5.24, 7.812], [7.391, 1.14, 3.327], [5.731, 8.419, 11.386]]}}, "run_times": ["melt and quench on the learned potential PET-MAD-S 1.6 (with VASP's single points, to correct its pressure), 6 runs (99 to 101 atoms): 7,954 to 8,485 s each on 4 vCPUs (AMD EPYC).", "r²SCAN+rVV10 relaxation in VASP, 6 runs (99 to 101 atoms): 337 to 3,162 s each on 16 vCPUs (AMD EPYC, Intel Xeon).", "r²SCAN response to a field in VASP, 4 runs (99 to 101 atoms): 1,727 to 2,724 s each on 16 vCPUs (AMD EPYC).", "r²SCAN response to a field in VASP (again, by damped steps, as the Born charges had missed their sum rule) (99 atoms): 2,980 s on 16 vCPUs (Intel Xeon).", "r²SCAN+rVV10 force constants in VASP, 4 runs (99 to 101 atoms): 584 to 1,637 s each on 16 vCPUs (AMD EPYC, Intel Xeon).", "r²SCAN+rVV10 elastic constants in VASP, 6 runs (99 to 101 atoms): 845 to 2,146 s each on 16 vCPUs (AMD EPYC, Intel Xeon).", "HSE06 levels in VASP, 4 runs (99 to 101 atoms): 237 to 559 s each on 16 vCPUs (AMD EPYC, Intel Xeon).", "r²SCAN optical spectrum in VASP, 4 runs (99 to 101 atoms): 759 to 1,012 s each on 16 vCPUs (AMD EPYC, Intel Xeon)."]}